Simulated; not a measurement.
{"material": "amorphous Co₅₀Fe₂₁Al₁₇Nb₁₂", "nominal_atomic_percent": {"Al": 17.0, "Co": 50.0, "Fe": 21.0, "Nb": 12.0}, "how_its_cells_were_made": "The learned potential PET-OMat-S 1.0 cooled 4 melts of about 100 atoms (starting temperature 1900 to 2100 K) at 21 to 190 K/ps, with its pressure corrected to DFT's, to 45% of their starting temperature, and then to 300 K in a few ps. VASP, in r²SCAN at one k-point, with collinear spin from a ferromagnetic start, then relaxed each glass's atoms and volume at 0 K. So fast a quench leaves more disorder than a real glass has, and the composition may really crystallise or unmix.", "cell": "Number 1 of 4. One cell's values scatter about the glass's.", "atoms_in_the_cell": {"Al": 17, "Co": 49, "Fe": 21, "Nb": 12}, "structure": {"method": "A learned potential's quench, relaxed in r²SCAN by VASP.", "cubic_cell_side_angstrom": 10.753, "positions_angstrom": {"Al": [[7.84, 10.6, 2.05], [3.72, 7.59, 7.4], [10.54, 9.59, 2.33], [2.34, 8.69, 3.08], [5.78, 3.2, 5.6], [3.37, 9.24, 5.45], [8.59, 5.71, 3.41], [6.08, 7.59, 5.49], [1.92, 6.16, 3.51], [4.5, 2.71, 0.81], [10.43, 7.6, 4.03], [5.57, 3.92, 8.36], [8.63, 10.0, 10.31], [5.94, 4.63, 2.15], [4.06, 4.71, 4.11], [9.31, 1.15, 8.52], [0.59, 3.41, 1.52]], "Co": [[8.55, 9.58, 7.88], [5.96, 2.01, 9.83], [2.19, 0.66, 5.98], [2.63, 1.93, 2.14], [10.41, 0.27, 6.4], [1.63, 9.36, 7.16], [3.41, 7.1, 9.99], [6.77, 2.16, 1.64], [7.98, 5.84, 9.66], [9.14, 1.78, 2.5], [5.05, 2.61, 3.27], [10.71, 5.63, 2.15], [6.43, 7.01, 3.07], [3.4, 3.15, 6.81], [1.99, 2.24, 10.69], [7.29, 8.14, 9.91], [6.45, 5.31, 4.62], [6.61, 9.78, 4.2], [3.38, 5.26, 8.37], [3.17, 2.44, 4.57], [0.8, 9.7, 4.81], [8.44, 6.61, 5.6], [7.58, 3.44, 3.59], [8.36, 3.55, 9.11], [3.76, 10.28, 7.75], [9.97, 3.13, 7.31], [7.07, 1.27, 4.0], [9.18, 2.01, 5.16], [8.3, 8.42, 3.32], [3.91, 9.14, 0.9], [0.14, 9.08, 0.02], [8.23, 1.72, 10.68], [6.4, 6.45, 0.57], [1.56, 3.84, 3.78], [4.88, 1.59, 7.76], [2.94, 0.14, 3.75], [3.88, 6.97, 4.79], [6.21, 10.73, 0.18], [7.15, 5.27, 7.19], [10.01, 3.62, 3.68], [5.64, 6.37, 8.91], [6.57, 4.13, 10.6], [1.63, 7.46, 5.66], [5.98, 9.54, 6.89], [6.35, 8.72, 1.47], [4.72, 8.81, 3.48], [7.5, 7.51, 7.68], [3.5, 3.06, 9.25], [1.91, 4.88, 10.43]], "Fe": [[9.24, 10.56, 4.24], [4.88, 5.48, 6.5], [2.49, 5.24, 6.09], [2.36, 9.27, 9.54], [2.96, 4.39, 1.83], [9.51, 5.5, 7.84], [1.23, 4.17, 8.06], [6.75, 0.22, 8.59], [4.39, 5.05, 10.61], [7.7, 0.41, 6.22], [0.01, 9.82, 8.66], [8.42, 4.15, 5.68], [2.1, 10.52, 1.15], [8.29, 8.9, 5.69], [1.04, 2.76, 5.9], [10.25, 7.99, 6.75], [9.55, 7.71, 9.26], [7.38, 2.43, 7.34], [10.36, 5.46, 10.31], [10.6, 3.11, 9.76], [3.89, 0.62, 10.08]], "Nb": [[5.08, 8.89, 9.5], [4.14, 6.84, 1.88], [0.04, 5.32, 5.55], [1.42, 7.3, 0.84], [1.18, 6.87, 8.45], [4.91, 0.66, 5.42], [8.68, 4.08, 1.16], [10.59, 0.92, 0.47], [1.56, 1.21, 8.33], [8.96, 7.4, 1.14], [4.86, 0.29, 2.32], [0.68, 1.31, 3.64]]}}, "density": {"method": "The volume that VASP's r²SCAN gave after the learned potential's quench.", "known_error": "Against 31 measured amorphous metals it was 3% high on average, and its root-mean-square error in a change was 9%.", "g_per_cm3": 7.52}}